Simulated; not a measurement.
{"series": "recombinative desorption, as the site changes (reaction: Br* + H* → HBr(g); crystal: Ge; face: (001)-2×1; cover of the other sites: H; site's atoms: Ge and Sn)", "what_changes": "the site", "about": "These values are gathered from the members' own records, and the series may have further members that aren't given here. A pair of members is compared in the methods that have both. The methods disagree on it if two put it in opposite orders, each by more than any stated margin, and it's otherwise too close to tell if one is within that margin. Signs are counted likewise. A percentage is null where the mean size is within the margin. Agreement between methods doesn't show that they're right.", "quantities": [{"quantity": "the largest rise on the whole way from the reactants to the products, any desorption included, in eV", "methods_and_checks": [{"for": ["at facing atoms of two dimer rows (Ge–Br and Sn–H)"], "about": "Plane-wave PAW DFT on slabs in the DFT code, with no zero-point terms. A learned potential proposed the structures, r²SCAN+rVV10 converged them, and any other method is a single point on those. This sort of step missed our check against measurements. Against 6 measured barriers to the desorption of H₂ from Si, Ge and diamond, and of HCl and HBr from Ge, with zero-point terms added and the lowest of our mechanisms for each, r²SCAN+rVV10 was off by 0.33 eV on average (15% of their mean size), and too high in 4. On the same structures the error was 0.34 eV (15%) in HSE06-D3(BJ), 0.43 eV (19%) in rev-vdW-DF2, 0.49 eV (21%) in RPBE. Of 8 differences over 0.3 eV between those cases, r²SCAN+rVV10 had the right sign in 8, and was off by 0.63 eV (39%) on average. Most of the references rest on desorption peaks with an assumed prefactor, and are uncertain by about 15%. The largest misses, on diamond, are each for one mechanism. RPBE has no dispersion term, so can put a state that dispersion binds, as it does a large adsorbed molecule, far too high. The methods' agreement is therefore also counted without it."}, {"for": ["at neighbouring atoms of two dimers in one row (Ge–Br and Sn–H)", "at the two atoms of one dimer (Ge–Br and Sn–H)"], "about": "Plane-wave PAW DFT on slabs in the DFT code, with no zero-point terms. A learned potential proposed the structures, r²SCAN+rVV10 converged them, and any other method is a single point on those. This sort of step missed our check against measurements. Against 6 measured barriers to the desorption of H₂ from Si, Ge and diamond, and of HCl and HBr from Ge, with zero-point terms added and the lowest of our mechanisms for each, r²SCAN+rVV10 was off by 0.33 eV on average (15% of their mean size), and too high in 4. On the same structures the error was 0.34 eV (15%) in HSE06-D3(BJ), 0.43 eV (19%) in rev-vdW-DF2, 0.49 eV (21%) in RPBE. Of 8 differences over 0.3 eV between those cases, r²SCAN+rVV10 had the right sign in 8, and was off by 0.63 eV (39%) on average. Most of the references rest on desorption peaks with an assumed prefactor, and are uncertain by about 15%. The largest misses, on diamond, are each for one mechanism. RPBE has no dispersion term, so can put a state that dispersion binds, as it does a large adsorbed molecule, far too high. The methods' agreement is therefore also counted without it. A value “on a cluster” is a hybrid's on the slab, corrected to the named method on a cluster that is cut from it, and so isn't independent of that hybrid's."}], "members": [{"member": "at facing atoms of two dimer rows (Ge–Br and Sn–H)", "note": "No saddle was found. Its own record lists a doubt.", "r²SCAN+rVV10": 2.24, "HSE06-D3(BJ)": 2.34, "rev-vdW-DF2": 2.05, "RPBE": 1.73}, {"member": "at neighbouring atoms of two dimers in one row (Ge–Br and Sn–H)", "note": "Its own record lists a doubt.", "r²SCAN+rVV10": 2.12, "HSE06-D3(BJ)": 2.18, "rev-vdW-DF2": 1.7, "RPBE": 1.4, "ωB97M-V on a cluster": 2.26}, {"member": "at the two atoms of one dimer (Ge–Br and Sn–H)", "note": "No saddle was found.", "r²SCAN+rVV10": 1.92, "HSE06-D3(BJ)": 1.94, "rev-vdW-DF2": 1.52, "RPBE": 1.2, "ωB97M-V on a cluster": 2.01}], "agreement": {"margin": 0.03, "all methods but RPBE and ωB97M-V on a cluster": {"on_each_member's_sign": {"agree": 3, "disagree": 0}, "on_each_pair's_order": {"agree": 3, "disagree": 0}}, "all methods": {"on_each_member's_sign": {"agree": 3, "disagree": 0}, "on_each_pair's_order": {"agree": 3, "disagree": 0}}, "HSE06-D3(BJ) against r²SCAN+rVV10": {"on_each_member's_sign": {"agree": 3, "disagree": 0}, "on_each_pair's_order": {"agree": 3, "disagree": 0}, "mean_difference": 0.06, "mean_absolute_difference_as_percent_of_the_mean_size": 2.9, "mean_absolute_difference_in_changes_between_members_as_percent_of_their_mean_size": 25.0}, "rev-vdW-DF2 against r²SCAN+rVV10": {"on_each_member's_sign": {"agree": 3, "disagree": 0}, "on_each_pair's_order": {"agree": 3, "disagree": 0}, "mean_difference": -0.337, "mean_absolute_difference_as_percent_of_the_mean_size": 16.1, "mean_absolute_difference_in_changes_between_members_as_percent_of_their_mean_size": 71.9}, "RPBE against r²SCAN+rVV10": {"on_each_member's_sign": {"agree": 3, "disagree": 0}, "on_each_pair's_order": {"agree": 3, "disagree": 0}, "mean_difference": -0.65, "mean_absolute_difference_as_percent_of_the_mean_size": 31.1, "mean_absolute_difference_in_changes_between_members_as_percent_of_their_mean_size": 65.6}, "ωB97M-V on a cluster against r²SCAN+rVV10": {"on_each_member's_sign": {"agree": 2, "disagree": 0}, "on_each_pair's_order": {"agree": 1, "disagree": 0}, "mean_difference": 0.115, "mean_absolute_difference_as_percent_of_the_mean_size": 5.7, "mean_absolute_difference_in_changes_between_members_as_percent_of_their_mean_size": 25.0}}}, {"quantity": "the reaction energy, in eV", "methods_and_checks": [{"for": ["at facing atoms of two dimer rows (Ge–Br and Sn–H)"], "about": "Plane-wave PAW DFT on slabs in the DFT code, with no zero-point terms. A learned potential proposed the structures, r²SCAN+rVV10 converged them, and any other method is a single point on those. This sort of step missed our check against measurements. Against 6 measured barriers to the desorption of H₂ from Si, Ge and diamond, and of HCl and HBr from Ge, with zero-point terms added and the lowest of our mechanisms for each, r²SCAN+rVV10 was off by 0.33 eV on average (15% of their mean size), and too high in 4. On the same structures the error was 0.34 eV (15%) in HSE06-D3(BJ), 0.43 eV (19%) in rev-vdW-DF2, 0.49 eV (21%) in RPBE. Of 8 differences over 0.3 eV between those cases, r²SCAN+rVV10 had the right sign in 8, and was off by 0.63 eV (39%) on average. Most of the references rest on desorption peaks with an assumed prefactor, and are uncertain by about 15%. The largest misses, on diamond, are each for one mechanism. RPBE has no dispersion term, so can put a state that dispersion binds, as it does a large adsorbed molecule, far too high. The methods' agreement is therefore also counted without it."}, {"for": ["at neighbouring atoms of two dimers in one row (Ge–Br and Sn–H)", "at the two atoms of one dimer (Ge–Br and Sn–H)"], "about": "Plane-wave PAW DFT on slabs in the DFT code, with no zero-point terms. A learned potential proposed the structures, r²SCAN+rVV10 converged them, and any other method is a single point on those. This sort of step missed our check against measurements. Against 6 measured barriers to the desorption of H₂ from Si, Ge and diamond, and of HCl and HBr from Ge, with zero-point terms added and the lowest of our mechanisms for each, r²SCAN+rVV10 was off by 0.33 eV on average (15% of their mean size), and too high in 4. On the same structures the error was 0.34 eV (15%) in HSE06-D3(BJ), 0.43 eV (19%) in rev-vdW-DF2, 0.49 eV (21%) in RPBE. Of 8 differences over 0.3 eV between those cases, r²SCAN+rVV10 had the right sign in 8, and was off by 0.63 eV (39%) on average. Most of the references rest on desorption peaks with an assumed prefactor, and are uncertain by about 15%. The largest misses, on diamond, are each for one mechanism. RPBE has no dispersion term, so can put a state that dispersion binds, as it does a large adsorbed molecule, far too high. The methods' agreement is therefore also counted without it. A value “on a cluster” is a hybrid's on the slab, corrected to the named method on a cluster that is cut from it, and so isn't independent of that hybrid's."}], "members": [{"member": "at facing atoms of two dimer rows (Ge–Br and Sn–H)", "note": "Its own record lists a doubt.", "r²SCAN+rVV10": 2.24, "HSE06-D3(BJ)": 2.34, "rev-vdW-DF2": 2.05, "RPBE": 1.73}, {"member": "at neighbouring atoms of two dimers in one row (Ge–Br and Sn–H)", "note": "Its own record lists a doubt.", "r²SCAN+rVV10": 2.12, "HSE06-D3(BJ)": 2.18, "rev-vdW-DF2": 1.7, "RPBE": 1.39, "ωB97M-V on a cluster": 2.26}, {"member": "at the two atoms of one dimer (Ge–Br and Sn–H)", "r²SCAN+rVV10": 1.92, "HSE06-D3(BJ)": 1.94, "rev-vdW-DF2": 1.52, "RPBE": 1.2, "ωB97M-V on a cluster": 2.01}], "agreement": {"margin": 0.03, "all methods but RPBE and ωB97M-V on a cluster": {"on_each_member's_sign": {"agree": 3, "disagree": 0}, "on_each_pair's_order": {"agree": 3, "disagree": 0}}, "all methods": {"on_each_member's_sign": {"agree": 3, "disagree": 0}, "on_each_pair's_order": {"agree": 3, "disagree": 0}}, "HSE06-D3(BJ) against r²SCAN+rVV10": {"on_each_member's_sign": {"agree": 3, "disagree": 0}, "on_each_pair's_order": {"agree": 3, "disagree": 0}, "mean_difference": 0.06, "mean_absolute_difference_as_percent_of_the_mean_size": 2.9, "mean_absolute_difference_in_changes_between_members_as_percent_of_their_mean_size": 25.0}, "rev-vdW-DF2 against r²SCAN+rVV10": {"on_each_member's_sign": {"agree": 3, "disagree": 0}, "on_each_pair's_order": {"agree": 3, "disagree": 0}, "mean_difference": -0.337, "mean_absolute_difference_as_percent_of_the_mean_size": 16.1, "mean_absolute_difference_in_changes_between_members_as_percent_of_their_mean_size": 71.9}, "RPBE against r²SCAN+rVV10": {"on_each_member's_sign": {"agree": 3, "disagree": 0}, "on_each_pair's_order": {"agree": 3, "disagree": 0}, "mean_difference": -0.653, "mean_absolute_difference_as_percent_of_the_mean_size": 31.2, "mean_absolute_difference_in_changes_between_members_as_percent_of_their_mean_size": 68.7}, "ωB97M-V on a cluster against r²SCAN+rVV10": {"on_each_member's_sign": {"agree": 2, "disagree": 0}, "on_each_pair's_order": {"agree": 1, "disagree": 0}, "mean_difference": 0.115, "mean_absolute_difference_as_percent_of_the_mean_size": 5.7, "mean_absolute_difference_in_changes_between_members_as_percent_of_their_mean_size": 25.0}}}]}